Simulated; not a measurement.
{"series": "The residual resistivity of TaSi2 (C40) with defects, about 6 for each 100 of all the crystal's sites", "what_changes": "the defect", "about": "These values are gathered from the members' own records, and the series may have further members that aren't given here. A pair of members is compared in the methods that have both. The methods disagree on it if two put it in opposite orders, each by more than any stated margin, and it's otherwise too close to tell if one is within that margin. Signs are counted likewise. A percentage is null where the mean size is within the margin. Agreement between methods doesn't show that they're right.", "quantities": [{"quantity": "the residual resistivity, in µΩ·cm", "methods_and_checks": [{"for": ["O between the sites"], "about": "The Kubo–Greenwood formula on plane-wave DFT in VASP, with our own extrapolation from an added scattering rate η to none, in three random supercells of about 200 sites, with their atoms at rest after relaxations by a learned potential and then PBEsol. That potential alone chose the place between the sites. The cells' scatter leaves a value unsure by several per cent or more, in all the methods alike, so close members' order is unsure. We didn't calculate whether a crystal would hold so much disorder. We compared about 680 of our results with about 3 defects for each 100 sites, in PBEsol, with the dilute limit by another method and program, which they needn't match exactly. In hosts with ample carriers, about 530 defects with no spin gave a median of 0.99 times that limit, with four fifths between 0.78 and 1.22 times, and all between 0.3 and 2.5. Another 70 weak scatterers, whose limit is under 5 µΩ·cm, gave 0.8 to 2.3 times, and 34 that were run with spin 0.2 to 1.9. In semimetals and other hosts with few carriers, 46 gave 0.1 to 3.3 times. That leaves out the cases that we call unresolved and ten whose guests lay in another place, and no larger amount was compared. The functionals share these errors, so their spread is no bound on them. This method narrowly passed its lab check on crystals. r²SCAN (or PBEsol, for three with moments) was off by a factor of 1.32 on average, where our limit for passing is 1.35, against the measured residual resistivities of 21 crystals with 2 to 26% of vacancies or solutes. It gave 0.6 to 1.3 times the measured value, but 3.5 times for one nitride whose perfect crystal is unstable. It put in the right order all ten pairs that differ only in amount, and whose measured values differ by over 20%. None had interstitials or exchanged atoms, and none was of NiAl, TiN, Ru, Mo, Rh or Ir."}, {"for": ["Si on sites of Ta", "Ta on sites of Si", "vacancies on sites of Si", "vacancies on sites of Ta"], "about": "The Kubo–Greenwood formula on plane-wave DFT in VASP, with our own extrapolation from an added scattering rate η to none, in three random supercells of about 200 sites, with their atoms at rest after relaxations by a learned potential and then PBEsol. The cells' scatter leaves a value unsure by several per cent or more, in all the methods alike, so close members' order is unsure. We didn't calculate whether a crystal would hold so much disorder. We compared about 680 of our results with about 3 defects for each 100 sites, in PBEsol, with the dilute limit by another method and program, which they needn't match exactly. In hosts with ample carriers, about 530 defects with no spin gave a median of 0.99 times that limit, with four fifths between 0.78 and 1.22 times, and all between 0.3 and 2.5. Another 70 weak scatterers, whose limit is under 5 µΩ·cm, gave 0.8 to 2.3 times, and 34 that were run with spin 0.2 to 1.9. In semimetals and other hosts with few carriers, 46 gave 0.1 to 3.3 times. That leaves out the cases that we call unresolved and ten whose guests lay in another place, and no larger amount was compared. The functionals share these errors, so their spread is no bound on them. This method narrowly passed its lab check on crystals. r²SCAN (or PBEsol, for three with moments) was off by a factor of 1.32 on average, where our limit for passing is 1.35, against the measured residual resistivities of 21 crystals with 2 to 26% of vacancies or solutes. It gave 0.6 to 1.3 times the measured value, but 3.5 times for one nitride whose perfect crystal is unstable. It put in the right order all ten pairs that differ only in amount, and whose measured values differ by over 20%. None had interstitials or exchanged atoms, and none was of NiAl, TiN, Ru, Mo, Rh or Ir."}], "members": [{"member": "O between the sites", "r²SCAN": 203.0, "PBEsol": 196.0, "LDA": 196.0}, {"member": "Si on sites of Ta", "note": "In the relaxation up to 8 of a cell's atoms on sites moved by over 0.6 Å, so many of its defects may have changed their form, and the name says only how they began.", "r²SCAN": 170.0, "PBEsol": 162.0, "LDA": 163.0}, {"member": "Ta on sites of Si", "r²SCAN": 175.0, "PBEsol": 172.0, "LDA": 173.0}, {"member": "vacancies on sites of Si", "r²SCAN": 168.0, "PBEsol": 164.0, "LDA": 165.0}, {"member": "vacancies on sites of Ta", "r²SCAN": 182.0, "PBEsol": 181.0, "LDA": 182.0}], "agreement": {"margin": 2.0, "all methods": {"on_each_member's_sign": {"agree": 5, "disagree": 0}, "on_each_pair's_order": {"agree": 9, "disagree": 0, "too_close_to_tell": 1}}, "PBEsol against r²SCAN": {"on_each_member's_sign": {"agree": 5, "disagree": 0}, "on_each_pair's_order": {"agree": 9, "disagree": 0, "too_close_to_tell": 1}, "mean_difference": -4.6, "mean_absolute_difference_as_percent_of_the_mean_size": 2.6, "mean_absolute_difference_in_changes_between_members_as_percent_of_their_mean_size": 22.0}, "LDA against r²SCAN": {"on_each_member's_sign": {"agree": 5, "disagree": 0}, "on_each_pair's_order": {"agree": 9, "disagree": 0, "too_close_to_tell": 1}, "mean_difference": -3.8, "mean_absolute_difference_as_percent_of_the_mean_size": 2.1, "mean_absolute_difference_in_changes_between_members_as_percent_of_their_mean_size": 23.2}}}]}